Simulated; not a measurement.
{"fragment": "Pt(CH2)(CH3)(cod)", "formula": "PtC10H17", "abbreviations": {"cod": "1,5-cyclooctadiene, C8H12"}, "face": "PtSi(011)", "about": "Part of a network of reactions for the thermal atomic layer deposition of PtSi on itself. The slab was cut from the crystal at rev-vdW-DF2's lattice (a = 5.657, b = 3.626, c = 5.967 Å), and is 8.2 Å thick, with its lowest 50% of atoms held and Si outermost. In rev-vdW-DF2 it had the lowest surface energy of 37 endings of 9 low-index faces that aren't polar, each in its smallest cell, at chemical potentials midway between those of the film's equilibria with its two neighbouring solids. In rev-vdW-DF2's tests of this slab with Cl, CO and an adatom, a finer k-mesh than the energies' moved an energy of adsorption by up to 0.02 eV (1.4%), and more held layers by 0.11 eV (9.7%), where the percentages are of those energies' mean size.", "method": "Plane-wave PAW DFT. rev-vdW-DF2 made the structures and vibrations, from starts that learned potentials proposed, and r²SCAN+rVV10, optB88-vdW and RPBE are single points on those structures. optB88-vdW is close kin to rev-vdW-DF2, so their agreement shows little, and RPBE has no dispersion, so it binds large fragments too weakly. A star marks what is adsorbed. Each fragment is alone in its cell on a clean face, where a film that grows is crowded and rough. Energies are electronic, with no zero-point energy unless they say so. The slab is Pt48Si48, with its lowest 48 atoms held, in a cell of 1.58 nm² by 27.5 Å, with a dipole correction. Its k-mesh is 2×2 shifted for structures and 2×2 shifted for energies, which are extrapolated from a Gaussian smearing of 0.2 eV. Each energy had a search for lower electronic states. rev-vdW-DF2's also tested for a magnet, and the other methods have spin only where it found one. Free molecules and solids were relaxed in rev-vdW-DF2 too, in cells and meshes of their own, and each method has one cutoff for them and the slab. Atoms count as bonded within 1.22 times the sum of their covalent radii plus 0.1 Å, and hollows of different stacking aren't told apart. Wavenumbers are with the slab held still, so by the reduced mass the stretch of a bond to one of its atoms is too low, by up to about half where that atom is much the lighter.", "search": "The learned potential PET-MAD relaxed 112 starts, which were made by docking it at random sites. It then tried 96 changes to the lowest. Another learned potential relaxed 144 more starts. DFT relaxed 5 of the proposed structures. Its state came from none of those searches' starts, but from a second search or a saddle's descent.", "known_errors": ["Against 9 binding energies of H, O and small molecules on Ru, Rh and Ir, derived from measurements, the mean absolute error was 0.33 eV (29% of the mean size) in rev-vdW-DF2, 0.49 (43%) in r²SCAN+rVV10, 0.33 (29%) in optB88-vdW and 0.29 (25%) in RPBE. In rev-vdW-DF2, all of them were too strong. RPBE's error is mostly that of NH₃ and two alkanes, which it binds too weakly or not at all. In rev-vdW-DF2, 7 differences between them of over 0.2 eV (0.61 on average) were 25% off, and 100% had the right sign. So rev-vdW-DF2 missed our pass mark (0.2 eV and 25%, with differences under 50% off and 85% right in sign). Trends between faces are barely tested. No measured case had a halogen, a precursor or a large ligand, or was on Mo or a compound.", "In all 26 whole reactions that were checked against tabulated enthalpies (of metal halides, carbonyls and RuO₄), all four methods put the way from the gaseous precursor to the film too far uphill, by a mean 1.6 to 1.9 eV a molecule (47% to 57% of the mean size). Their spread doesn't show this error, and how it's shared among the steps is unknown.", "A random 75 early fragments were searched again, about three times as hard and from another seed. In rev-vdW-DF2 that found a state over 0.1 eV lower (3% of a mean formation energy) in 6 of them, by at most 0.8 eV. The larger ones among them had had about 50 to 65 starts on PET-MAD, where later ones have 112."], "first_starts_that_became_something_else_on_PET-MAD": {"Pt(CH2)(cod)* + CH3*": 9, "Pt(CH3CHCHCH2CH2CHCHCH2CH2)(CH2)*": 2, "Pt(cyclo[CH(CH3)CH2CHCHCHCH2CHCH])(CH3)* + H*": 1, "Pt(cyclo[CH2CH2CHCHCH2CHCHCH])(CH2)* + CH4*": 1, "others": 2}, "formation_energy_eV": {"reaction": "Pt(solid) + 10 CH4(g) → Pt(CH2)(CH3)(cod)* + 11.5 H2(g)", "rev-vdW-DF2": 7.75, "r²SCAN+rVV10": 8.25, "optB88-vdW": 7.69, "RPBE": 10.99, "range": "3.30 eV, 38% of their mean size (0.56 eV without RPBE)", "signs": "agree"}, "in_rev-vdW-DF2": {"bonded": "Pt to 2 Pt and 2 Si; C to 1 Si (×3)", "bonds_to_the_slab_Å": {"Pt1–Si(s)": [2.31, 2.73], "Pt1–Pt(s)": [3.0, 3.03], "C2–Si(s)": [1.83], "C19–Si(s)": [1.96], "C21–Si(s)": [2.0]}, "own_bonds_Å": {"Pt1–C2": 2.18, "Pt1–C5": 2.09, "Pt1–C9": 2.29, "Pt1–C11": 2.24, "C9–C11": 1.42, "C11–C13": 1.51, "C13–C16": 1.54, "C16–C19": 1.55, "C19–C21": 1.59, "C21–C23": 1.55, "C9–C26": 1.51, "C23–C26": 1.55}, "bader_charge_e": -2.04, "bader_charges_e": {"Pt1": -0.1, "C2": -0.9, "C5": -0.08, "C9": -0.07, "C11": -0.06, "C13": 0.05, "C16": 0.01, "C19": -0.59, "C21": -0.54, "C23": 0.04, "C26": 0.03}, "work_function_eV": {"clean": 5.07, "with_it": 4.25}, "d_band_centre_of_the_bonded_atoms_when_clean_eV": -3.4, "largest_move_of_a_slab_atom_Å": 0.3, "poses_and_their_eV_above_it_on_the_structures_mesh": [["Pt to 2 Pt and 2 Si; C to 1 Si (×3)", 0.0], ["Pt to 1 Si; C to 1 Si", 0.22], ["Pt to 1 Pt and 1 Si; C to 1 Si", 0.29], ["Pt to 2 Pt and 2 Si; C to 1 Si", 0.71]], "structure_Å": "Pt1 0.00 0.00 1.61; C2 0.26 2.16 1.80; H3 1.11 2.42 2.44; H4 -0.67 2.66 2.12; C5 -1.56 0.20 2.99; H6 -1.24 0.84 3.82; H7 -1.83 -0.80 3.35; H8 -2.41 0.66 2.46; C9 0.80 -1.86 2.68; H10 -0.09 -2.29 3.14; C11 1.33 -0.69 3.28; H12 0.79 -0.32 4.16; C13 2.78 -0.28 3.26; H14 2.83 0.78 3.57; H15 3.29 -0.83 4.08; C16 3.55 -0.43 1.93; H17 2.82 -0.43 1.11; H18 4.11 0.51 1.78; C19 4.61 -1.55 1.70; H20 5.44 -1.38 2.41; C21 4.23 -3.09 1.80; H22 5.06 -3.57 2.34; C23 2.92 -3.37 2.58; H24 3.01 -2.96 3.60; H25 2.83 -4.46 2.72; C26 1.65 -2.83 1.89; H27 1.97 -2.35 0.95; H28 1.01 -3.66 1.56; Pt(s) 1.28 -0.06 -1.10; Pt(s) -1.40 0.86 -0.93; Si(s) 0.57 2.12 0.00; Si(s) -0.69 -1.39 -0.09; Si(s) 5.34 -1.09 -0.06; Si(s) 4.20 -4.02 0.03"}, "run_times": ["a search for a fragment's poses with the learned potential PET-MAD (124 atoms): 1,917 s on 16 vCPUs (Intel Xeon).", "relaxations with a learned potential, and not DFT (124 atoms): 27 s on one shared H100.", "rev-vdW-DF2 relaxation of a slab, 6 runs (96 to 124 atoms): 43 to 1,045 s each on 16 vCPUs (AMD EPYC, Intel Xeon).", "rev-vdW-DF2 single point on a slab, with a search for lower electronic states, 3 runs (96 to 124 atoms): 36 to 480 s each on 16 vCPUs (AMD EPYC, Intel Xeon).", "r²SCAN+rVV10 single point on a slab, with a search for lower electronic states, 2 runs (96 to 124 atoms): 139 to 182 s each on 16 vCPUs (AMD EPYC).", "optB88-vdW single point on a slab, with a search for lower electronic states, 2 runs (96 to 124 atoms): 39 to 93 s each on 16 vCPUs (AMD EPYC, Intel Xeon).", "RPBE single point on a slab, with a search for lower electronic states, 2 runs (96 to 124 atoms): 25 to 42 s each on 16 vCPUs (AMD EPYC).", "rev-vdW-DF2 force constants of an adsorbate by finite differences in the DFT code, 5 runs (124 atoms): 796 to 1,039 s each on 16 vCPUs (AMD EPYC)."]}